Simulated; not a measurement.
{"material": "amorphous Si₅₃Al₃₈Ti₉ oxynitride with 32% N", "family": "silicate, aluminate and oxynitride glasses", "design": {"Al": 38, "Mg": 0, "Sr": 0, "La": 0, "Y": 0, "Sc": 0, "Ta": 0, "Ti": 9, "nitrogen": 32}, "nominal_atomic_percent": {"Si": 20.7, "Al": 14.84, "Ti": 3.52, "O": 41.44, "N": 19.5}, "method": "A learned potential (a NEP fitted to r²SCAN) cooled 16 melts of about 402 atoms from 3790 K at 7 K/ps in LAMMPS. Anions were kept from pairing in the melts, and any percentage of N in the name is of the anions. The densities and neighbours are the potential's, at 300 K, over the 16 that stayed amorphous. The mean coordination counts the anions around a cation, which lie within 2.4 Å of Al, 2.1 Å of Si and 2.55 Å of Ti, or 0.1 Å more for nitrogen. The neighbours are counted in the same way. The rest are means over small cells, which the potential quenched faster. r²SCAN in the DFT code relaxed the atoms without spin, in a cell whose volume the potential had set, and HSE06 was run on the result. A gap lies between a cell's highest filled and lowest empty levels at Γ, so tail and defect states count. The formation energy is from the elements' crystals and O₂ and N₂ molecules, with no correction. The quench is many orders of magnitude faster than any real melt's, and the glass has no hydrogen or pores, so a deposited film may be denser or lighter. This composition may crystallise, unmix or lose nitrogen when it is really melted.", "check_against_measurements": {"summary": "This method's density was compared with 56 measurements on bulk silicate, aluminate and oxynitride glasses, of which 23 were new after the potential's last refit. It was 4% low on average and 11% low at worst, in the only glass with Ta, and a change between two glasses was off by 3.7% (root mean square). Only one glass had Ti, and every one with nitrogen also had Mg, Sr, Sc, Y or La. The number density is the same quantity over the known mean mass, so it has the same errors. No deposited film was compared, and nor was any gap, formation energy or coordination number.", "properties": {"density": {"bar": "met", "least_change_taken_as_resolved": "8%"}, "number density": {"bar": "met", "least_change_taken_as_resolved": "8%"}}}, "density_g_per_cm3": {"mean": 2.793, "standard_error": 0.01}, "atoms_per_nm3": {"mean": 80.627, "standard_error": 0.28}, "mean_coordination": {"mean": 4.18, "standard_error": 0.008}, "formation_energy_ev_per_atom": {"mean": -2.331, "standard_error": 0.005}, "r2scan_gap_ev": {"mean": 2.018, "standard_error": 0.254}, "hse06_gap_ev": {"mean": 3.171, "standard_error": 0.264}, "each_glass_density_g_per_cm3": [2.871, 2.865, 2.767, 2.765, 2.798, 2.782, 2.752, 2.779, 2.811, 2.758, 2.768, 2.794, 2.791, 2.841, 2.735, 2.814], "neighbours": {"Al": {"O": {"number": 3.003, "distance_angstrom": 1.827}, "N": {"number": 1.267, "distance_angstrom": 1.898}}, "Si": {"O": {"number": 2.257, "distance_angstrom": 1.646}, "N": {"number": 1.744, "distance_angstrom": 1.729}}, "Ti": {"O": {"number": 2.876, "distance_angstrom": 1.99}, "N": {"number": 1.973, "distance_angstrom": 1.996}}}, "small_cells": {"asked": 6, "relaxed": 6, "with_hse06": 6, "whose_relaxation_ended_early": 0, "with_crystalline_order": 0}, "run_times": ["a learned potential's quench at 7 K/ps in LAMMPS, 4 melts to a run, 4 runs (402 atoms): 6,237 to 6,321 s each on 4 vCPUs (AMD EPYC).", "a learned potential's quench of 6 small cells in LAMMPS (82 atoms): 353 s on 4 vCPUs (AMD EPYC).", "r²SCAN relaxation, 6 runs (82 atoms): 36 to 46 s each on 16 vCPUs (AMD EPYC, Intel Xeon).", "r²SCAN single point, 6 runs (82 atoms): 7 to 11 s each on 16 vCPUs (AMD EPYC).", "HSE06 single point, 6 runs (82 atoms): 12 to 40 s each on 16 vCPUs (AMD EPYC)."]}